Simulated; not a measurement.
{"formula": "K2PbO3", "space_group": "P6_3/mcm", "property": "Bader charges", "method": {"name": "r²SCAN, with Bader's analysis of the density", "program": "our DFT code", "known_error": "In our tests on over 100 crystals, our DFT code's and VASP's mean charges of an element differed by 0.01 e in the median, and by about 0.3 e at most, in perchlorates, where our DFT code's match a calculation with all the electrons."}, "notes": ["A Bader charge is not an oxidation state: in a salt it's usually smaller, and in an alloy it also counts how the atoms share the space.", "Our own script averages the atoms' charges, and gives any maximum of the density on a bond between two like atoms of a non-metal or metalloid to those atoms.", "The values leave out spin–orbit coupling.", "The remaining notes are on the crystal's structure and ground state.", "The measured crystal that matches it was made under high pressure, and may be only metastable at normal pressure.", "The gap in r²SCAN is typically 20 to 30% too narrow, by our tests."], "caution": "The crystal's structure or ground state is in some doubt; see the notes after the results.", "values": {"mean_charges_e": {"K": 0.82, "Pb": 1.99, "O": -1.21}, "mean_basin_volumes_Å3": {"K": 18.1, "Pb": 15.0, "O": 15.3}}, "structure": {"cell": {"a": 6.014, "c": 12.405}, "sites": [["K", "2b", 0, 0, 0], ["K", "6g", 0.3113, 0, 0.25], ["Pb", "4d", "1/3", "2/3", 0], ["O", "12k", 0.3867, 0, 0.6001]], "relaxed_in": "r²SCAN", "starting_structure": "a measured one from the Crystallography Open Database"}, "ground_state": {"method": "r²SCAN", "program": "our DFT code", "energy_above_hull_meV_per_atom": 0, "magnetic_order": "none"}, "notes_on_the_results": {"notes": ["The remaining notes are on the crystal's structure and ground state.", "Learned potentials relaxed some other structures of this formula and put them higher, and DFT didn't calculate them, so one may still be lower."]}, "run_times": {"this_property": ["Our DFT code, r²SCAN single point with Bader charges (24 atoms, 108 k-points): 21 s on 4 vCPUs (AMD EPYC)."]}}